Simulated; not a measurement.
{"material": "MoRh₃ on ZnO(0001)", "family": "contacts to zinc oxide and gallium oxide", "design": {"semiconductor": "ZnO", "face": "(0001)", "contact": "MoRh3"}, "name": "MoRh₃ on ZnO(0001)", "semiconductor": "ZnO", "semiconductor_face": "(0001)", "contact": "MoRh3", "contact_structure": "relaxed from COD 1523677", "contact_space_group": "P6_3/mmc", "spin": "none, so any magnetic order is left out", "terminating_element": null, "segregated_element": null, "method": "Periodic cells of alternating semiconductor and contact, each with two interfaces and its own orientation of the contact, which takes the strain. The learned potential PET-MAD chose each cell's endings and arrangement. Our DFT code then relaxed all but the semiconductor's middle in r²SCAN (PAW, 480 eV). A barrier joins r²SCAN's Fermi level to the bulk's HSE06 band edges through the electrostatic potential in that middle, with spin–orbit coupling in the valence edge. It is the named face's, and the interface energy is the mean of that face's and the opposite one's. The interface energy is against the bulk semiconductor and the strained contact, whose strain energy is the learned potential's, at the chemical potentials given, which are in the middle of any range that is left free, and against the pure element for any added atoms. That with no reservoir has each cell at the potentials that favour it least, of those that the two crystals allow. A relaxation has settled once its forces are under 0.12 eV/Å and the next step promises under 0.03 eV, or once they are under 0.35 eV/Å and two steps have gained under 0.03 eV.", "check_against_measurements": {"summary": "This method failed its comparison with measurements on such contacts. Against published electron barriers of 28 contacts on ZnO and β-Ga₂O₃, it was 0.57 eV off (root mean square), and 0.28 eV too low on average. The difference between two contacts was 0.75 eV off, which is worse than the 0.25 eV of predicting none, as it makes barriers vary with the metal far more than measured ones do. Compounds and interface energies are unchecked. That comparison came before the search was made to favour stoichiometric faces, and a rerun of most of its cases was still worse than predicting none. The calculated gaps of ZnO and β-Ga₂O₃ are only 2.50 and 4.19 eV, against a measured 3.35 (as quoted in Allen's thesis, University of Canterbury, 2008) and 4.88 (as quoted by Mock et al., Physical Review B 96, 245205, 2017), so hole barriers are probably too low. So these values are this method's, and aren't known to be a real contact's.", "properties": {}}, "notes": ["with one cell, the barrier is that of the arrangement found, and another search could give a different one", "on this polar face the barrier is rough, as the potential's slope in the semiconductor's middle is followed in a straight line to the face", "every interface is clean and at 0 K; the search lets the outer 3 to 4 Å of each crystal mix, which for a reactive metal can take up most or all of the contact, as that may be only 11 Å thick", "the search is short and can miss the lowest arrangement, and the barriers have no image lowering or band bending", "the k-mesh is shifted to leave out the zone's centre, so states at a band's very edge aren't sampled; a negative barrier means that the Fermi level lies in the band, and its size is rough", "VASP supplied the band edges' small steps from the k-mesh to the true extrema, and the spin–orbit shift", "in choosing the cells, any more or less O than a stoichiometric face has was priced at whichever end of the semiconductor's range of chemical potentials favours it least", "the search could add or remove outer atoms, so the element that meets the contact needn't be the one that usually ends this face"], "electron_barrier_eV": 0.86, "hole_barrier_eV": 1.64, "hse06_band_gap_eV": 2.5, "interface_energy_J_per_m2": 1.94, "interface_energy_with_no_reservoir_J_per_m2": 1.94, "values_are": "means over the cells", "cells_without_a_result": 0, "barrier_standard_error_eV": 0.27, "barrier_standard_error_is": "from the 0.27 eV by which such a contact's cells usually scatter", "chemical_potentials_against_the_elements_eV": {"Zn": -1.64, "O": -1.64, "Mo": -0.52, "Rh": -0.17}, "cells": [{"contact_face": "(0001)", "contact_strains_percent": [2.7, 2.7], "area_angstrom2": 27.3, "formula": "Mo8O27Rh24Zn27", "electron_barrier_eV": 0.86, "hole_barrier_eV": 1.64, "interface_energy_J_per_m2": 1.94, "rough_electron_barrier_at_the_opposite_face_eV": -0.41, "k_mesh": [6, 6, 1], "largest_force_eV_per_angstrom": 0.112, "relaxation_settled": true, "thickest_mixed_layer_angstrom": 0.0, "contact_atoms": 32, "contact_atoms_over_3.6_angstrom_from_the_semiconductors": 24, "structure_from_the_learned_potential": {"lattice_angstrom": [[0.0, 5.61, 0.0], [-4.858, -2.805, 0.0], [2.285, 3.164, 40.954]], "species": ["Mo", "Rh", "Rh", "Rh", "Rh", "Mo", "Rh", "Rh", "O", "O", "O", "Zn", "Zn", "Zn", "O", "O", "O", "Zn", "Zn", "Zn", "O", "O", "O", "Zn", "Zn", "Zn", "O", "O", "O", "Zn", "Zn", "Zn", "O", "O", "O", "Zn", "Zn", "Zn", "O", "O", "O", "Zn", "Zn", "Zn", "O", "O", "O", "Zn", "Zn", "Zn", "Zn", "O", "O", "O", "Zn", "Zn", "O", "O", "Zn", "Zn", "Zn", "O", "Mo", "Rh", "Rh", "Rh", "Rh", "Rh", "Rh", "Mo", "Mo", "Rh", "Rh", "Rh", "Mo", "Rh", "Rh", "Rh", "Mo", "Rh", "Rh", "Rh", "Mo", "Rh", "Rh", "Rh"], "cartesian_positions_angstrom": [[-2.327, 2.384, -14.856], [-2.243, -0.379, -14.912], [-4.737, -1.72, -14.878], [-4.703, 1.053, -14.877], [-3.108, 3.776, -12.864], [-0.5, 5.337, -12.812], [-0.807, 2.502, -12.784], [-3.088, 0.894, -12.786], [-0.108, 5.55, -10.815], [-1.539, 2.804, -10.707], [-3.212, 0.043, -10.662], [-3.214, 1.921, -10.168], [-4.798, -0.956, -10.131], [-1.682, 4.633, -10.048], [-3.243, 1.895, -8.191], [-4.848, -0.952, -8.166], [-1.618, 4.671, -8.106], [-3.248, 0.024, -7.521], [-1.612, 2.784, -7.508], [-4.85, 2.803, -7.491], [-3.241, 0.006, -5.552], [0.001, 0.001, -5.531], [-1.618, 2.802, -5.543], [0.003, 1.873, -4.9], [-1.625, 4.674, -4.906], [-3.237, 1.869, -4.898], [0.0, 1.87, -2.929], [-1.619, 4.675, -2.929], [-3.239, 1.87, -2.929], [-3.239, 0.0, -2.296], [0.0, 0.0, -2.296], [-1.619, 2.805, -2.296], [-3.239, 0.0, -0.316], [0.0, 0.0, -0.316], [-1.619, 2.805, -0.316], [0.0, 1.87, 0.316], [-1.619, 4.675, 0.316], [-3.239, 1.87, 0.316], [0.0, 1.87, 2.296], [-1.619, 4.675, 2.296], [-3.239, 1.87, 2.296], [-3.239, 0.0, 2.929], [0.0, 0.0, 2.929], [-1.619, 2.805, 2.929], [-3.24, -0.0, 4.927], [-0.002, -0.0, 4.947], [-1.62, 2.805, 4.92], [-0.005, 1.884, 5.509], [-1.633, 4.663, 5.508], [-3.225, 1.864, 5.508], [-4.861, -2.806, 7.872], [-3.228, 1.874, 7.525], [-0.012, 1.878, 7.524], [-1.624, 4.661, 7.526], [-3.242, -0.0, 8.145], [-1.622, 2.804, 8.205], [-3.246, 0.001, 10.072], [-1.624, 2.805, 10.149], [-1.75, -0.971, 10.973], [-4.834, -0.815, 10.973], [-3.15, 1.784, 10.975], [-0.007, 5.605, 10.99], [-0.011, -0.008, 13.187], [-2.581, -1.457, 13.302], [-2.331, 1.274, 13.303], [-4.828, 0.126, 13.306], [-0.86, 4.242, 15.376], [-3.272, 2.729, 15.376], [-0.758, 1.4, 15.377], [-3.248, -0.017, 15.347], [-0.012, 5.598, 17.522], [-2.427, 1.373, 17.516], [-2.457, -1.419, 17.516], [-4.859, 0.004, 17.517], [-3.249, -0.011, 19.644], [-0.819, 4.202, 19.651], [-0.812, 1.384, 19.651], [-3.26, 2.787, 19.65], [-0.016, 5.598, 21.789], [-2.441, 1.386, 21.787], [-2.446, -1.407, 21.785], [-4.855, -0.014, 21.787], [-3.239, -0.006, 23.911], [-0.819, 4.196, 23.912], [-0.819, 1.373, 23.922], [-3.27, 2.801, 23.919]]}, "structure_relaxed_in_r2scan": {"lattice_angstrom": [[0.0, 5.61, 0.0], [-4.858, -2.805, 0.0], [2.277, 3.139, 40.88]], "species": ["Mo", "Rh", "Rh", "Rh", "Rh", "Mo", "Rh", "Rh", "O", "O", "O", "Zn", "Zn", "Zn", "O", "O", "O", "Zn", "Zn", "Zn", "O", "O", "O", "Zn", "Zn", "Zn", "O", "O", "O", "Zn", "Zn", "Zn", "O", "O", "O", "Zn", "Zn", "Zn", "O", "O", "O", "Zn", "Zn", "Zn", "O", "O", "O", "Zn", "Zn", "Zn", "Zn", "O", "O", "O", "Zn", "Zn", "O", "O", "Zn", "Zn", "Zn", "O", "Mo", "Rh", "Rh", "Rh", "Rh", "Rh", "Rh", "Mo", "Mo", "Rh", "Rh", "Rh", "Mo", "Rh", "Rh", "Rh", "Mo", "Rh", "Rh", "Rh", "Mo", "Rh", "Rh", "Rh"], "cartesian_positions_angstrom": [[-2.31, 2.408, -14.863], [-2.23, -0.354, -14.921], [-4.731, -1.717, -14.868], [-4.696, 1.098, -14.867], [-3.07, 3.806, -12.885], [-0.497, 5.358, -12.825], [-0.784, 2.524, -12.817], [-3.071, 0.919, -12.81], [-0.1, 5.546, -10.838], [-1.571, 2.8, -10.721], [-3.219, 0.019, -10.671], [-3.224, 1.893, -10.162], [-4.825, -0.953, -10.145], [-1.675, 4.629, -10.044], [-3.249, 1.887, -8.182], [-4.854, -0.959, -8.169], [-1.617, 4.667, -8.101], [-3.253, 0.014, -7.526], [-1.615, 2.779, -7.51], [-4.852, 2.801, -7.485], [-3.243, 0.002, -5.553], [0.001, -0.002, -5.525], [-1.619, 2.798, -5.543], [0.002, 1.871, -4.896], [-1.627, 4.671, -4.903], [-3.237, 1.865, -4.894], [0.0, 1.87, -2.929], [-1.619, 4.675, -2.929], [-3.239, 1.87, -2.929], [-3.239, 0.0, -2.296], [0.0, 0.0, -2.296], [-1.619, 2.805, -2.296], [-3.239, 0.0, -0.316], [0.0, 0.0, -0.316], [-1.619, 2.805, -0.316], [0.0, 1.87, 0.316], [-1.619, 4.675, 0.316], [-3.239, 1.87, 0.316], [0.0, 1.87, 2.296], [-1.619, 4.675, 2.296], [-3.239, 1.87, 2.296], [-3.239, 0.0, 2.929], [0.0, 0.0, 2.929], [-1.619, 2.805, 2.929], [-3.239, 0.004, 4.913], [0.001, 0.004, 4.905], [-1.619, 2.809, 4.907], [-0.003, 1.871, 5.554], [-1.615, 4.677, 5.553], [-3.239, 1.878, 5.554], [-4.858, -2.797, 8.195], [-3.241, 1.893, 7.534], [-0.009, 1.868, 7.534], [-1.605, 4.68, 7.532], [-3.237, 0.009, 8.14], [-1.618, 2.815, 8.198], [-3.235, 0.016, 10.097], [-1.612, 2.825, 10.176], [-1.645, -0.903, 10.874], [-4.827, -0.909, 10.861], [-3.235, 1.859, 10.857], [0.001, 5.622, 10.206], [-0.024, -0.034, 13.303], [-2.551, -1.453, 13.245], [-2.36, 1.292, 13.238], [-4.843, 0.096, 13.246], [-0.864, 4.206, 15.362], [-3.259, 2.736, 15.362], [-0.784, 1.393, 15.362], [-3.251, -0.018, 15.262], [-0.016, 5.584, 17.469], [-2.437, 1.358, 17.49], [-2.464, -1.42, 17.487], [-4.863, -0.005, 17.486], [-3.252, -0.018, 19.595], [-0.824, 4.194, 19.608], [-0.816, 1.382, 19.612], [-3.253, 2.78, 19.612], [-0.014, 5.585, 21.729], [-2.439, 1.382, 21.731], [-2.444, -1.417, 21.731], [-4.864, -0.015, 21.738], [-3.232, -0.003, 23.845], [-0.826, 4.194, 23.849], [-0.826, 1.371, 23.86], [-3.264, 2.799, 23.859]]}}], "run_times": ["structure search with the learned potential PET-MAD (86 atoms): 419 s on 16 vCPUs (AMD EPYC).", "r²SCAN relaxation in our DFT code (86 atoms): 182 s on 16 vCPUs (Intel Xeon).", "r²SCAN single point in our DFT code (86 atoms): 327 s on 16 vCPUs (AMD EPYC)."]}